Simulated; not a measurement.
{"formula": "Ti2IrPt", "space_group": "Cmmm", "property": "relaxed structure and formation energy", "method": {"name": "r²SCAN", "program": "dft", "known_error": "On alloys and other crystals with few anions or none in our tests, it missed measured formation enthalpies by 0.05 eV per atom and volumes by 1.5% on average. Its competing phases and elements may have used any of our builds. Put on one zero, their energies agreed within 0.13 meV per atom in nine of ten, but about one magnetic run in fifty ended in another state."}, "notes": ["A learned potential took the relaxation's first steps, and DFT finished it. No distortion of lower symmetry was looked for, except any that an order of spins or orbitals brings, so the crystal may be unstable against one.", "The values with spin–orbit coupling rest on a further run, with no atom moved and the spins started along c. All the others leave it out.", "The hull is built from a list of measured and predicted phases of these elements, in the same method. Most of those were relaxed by a learned potential and then loosely by DFT, which in a few left the potential's cell as it was.", "In our tests the cohesive energies of 22 transition metals missed by 0.4 eV per atom on average, and a compound carries its elements' errors in proportion.", "The states at the Fermi level are averaged over about 0.1 eV.", "The formation energy is relative to ω-Ti (lower in r²SCAN than its usual form), fcc Ir and fcc Pt."], "caution": "Some of these results are doubtful; see the notes after them.", "structure": {"cell": {"a": 5.719, "b": 7.376, "c": 2.867}, "sites": [["Ti", "4e", 0.25, 0.25, 0], ["Ir", "2c", 0.5, 0, 0.5], ["Pt", "2d", 0, 0, 0.5]], "relaxed_in": "r²SCAN", "before_relaxation": {"source": "a calculated one from the Alexandria database", "space_group": "Cmmm", "cell": {"a": 5.731, "b": 7.394, "c": 2.893}, "sites": [["Ti", "4e", 0.25, 0.25, 0], ["Ir", "2c", 0.5, 0, 0.5], ["Pt", "2d", 0, 0, 0.5]]}}, "values": {"formation_energy_eV_per_atom": -0.941, "energy_above_hull_meV_per_atom": 40, "cohesive_energy_eV_per_atom": 6.48, "band_gap_eV": 0.0, "states_at_fermi_level_per_eV_per_atom": 0.7, "unenhanced_sommerfeld_coefficient_mJ_per_K2_per_mol_of_atoms": 1.65, "density_g_per_cm3": 13.27, "volume_Å3_per_atom": 15.12, "magnetic_order": "antiferromagnetic", "kind_of_order_is_decided_in_this_method": true, "net_moment_μB_per_formula_unit": 0.0, "formation_energy_with_spin_orbit_eV_per_atom": -0.933, "band_gap_with_spin_orbit_eV": 0.0, "states_at_fermi_level_with_spin_orbit_per_eV_per_atom": 0.73, "dimensions_of_bonding": 3, "is_polar": false, "nearest_neighbours_Å": {"Ti–Ir": 2.74, "Ti–Pt": 2.74}, "neighbours": {"Ti": "4 Ir at 2.74 Å, 4 Pt at 2.74 Å and 4 Ti (2 at 2.86 and 2 at 2.87 Å) [cuboctahedron]", "Ir": "8 Ti at 2.74 Å, 2 Pt at 2.86 Å and 2 Ir at 2.87 Å [cuboctahedron]", "Pt": "8 Ti at 2.74 Å, 2 Ir at 2.86 Å and 2 Pt at 2.87 Å [cuboctahedron]"}, "lowest_mixture_of_other_formulas": [{"formula": "TiIr", "space_group": "Cmmm", "share_of_atoms": 0.5, "formation_energy_eV_per_atom": -0.957, "structure_is_from": "OQMD"}, {"formula": "TiPt", "space_group": "P2_1/m", "share_of_atoms": 0.5, "formation_energy_eV_per_atom": -1.005, "structure_is_by_analogy": true}], "energy_above_that_mixture_meV_per_atom": 40}, "notes_on_the_results": {"notes": ["Another structure of this formula, one built by analogy with a form of Ti₂NiIr, in space group Fm-3m, lies 123 meV per atom above the crystal.", "DFT often gives a metal weak moments that the real one lacks, so this one's may not be real."]}, "run_times": {"relaxation_and_ground_state": ["The learned potential PET-MAD, first guess at the structure, which DFT may not use (4 atoms): 9 s on 4 vCPUs (Intel Xeon).", "r²SCAN single point, 10 runs: from 7 s (4 atoms, 504 k-points, light settings) to 45 s (8 atoms, 264 k-points, spin-polarised, light settings) on 4 vCPUs (Intel Xeon), summing to 3.3 min.", "r²SCAN single point (8 atoms, 1,764 k-points, spin-polarised): 37 s on 16 vCPUs (Intel Xeon).", "r²SCAN relaxation, 3 runs (spin-polarised): from 19 s (4 atoms, 640 k-points, 6 steps) to 51 s (8 atoms, 1,764 k-points, 5 steps) on 16 vCPUs (Intel Xeon), summing to 1.9 min.", "r²SCAN single point, 3 runs (spin-polarised, light settings): from 43 s (8 atoms, 294 k-points) to 1.8 min (4 atoms, 504 k-points) on 4 vCPUs (Intel Xeon), summing to 3.3 min.", "r²SCAN single point with band energies (8 atoms, 1,764 k-points, bands at 330 k-points, spin-polarised): 53 s on 16 vCPUs (Intel Xeon).", "r²SCAN single point with density of states (8 atoms, 180 k-points, 1,440-point k-mesh for the density of states, spin-polarised): 11 s on 16 vCPUs (Intel Xeon).", "r²SCAN+SOC single point with density of states (8 atoms, 180 k-points, 1,440-point k-mesh for the density of states): 49 s on 16 vCPUs (Intel Xeon).", "Together these used 97 vCPU-minutes."]}}